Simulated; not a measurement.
{"title": "Diffusion of Fe through Au, by vacancies", "series": ["Fe in elemental metals, on the host's site", "Guests in Au, on the host's site"], "method": "Plane-wave PAW DFT in our DFT code, in a neutral periodic cell of the ideal crystal, of fixed size, at 0 K, with no zero-point energy or spin–orbit coupling. The learned potential PET-MAD-S 1.6 proposed starting structures, and gives none of the values. r²SCAN relaxed them with quicker settings: a 2×2×2 k-mesh, a smearing of 0.2 eV, coarser grids, larger cores for a host's late metals, and plane waves that fade out around 390 eV. r²SCAN's energies are single points at those structures, on a 6×6×6 mesh (interpolated from a coarser one) with that cutoff at 510 eV and a search for lower electronic and magnetic states, and are extrapolated from a smearing of 0.1 eV to none. PBEsol, RPBE and optB86b-vdW gave single points on the coarse mesh, with spin only where r²SCAN has moments and with those structures stretched to each one's own lattice, and take r²SCAN's correction for the mesh.", "search": "The potential found 3 forms and tried 24 paths between them. r²SCAN then made 5 relaxations, screened the saddles that could matter by single points, and made 5 climbing-image elastic bands, from bent starts. No saddle's vibrations were calculated. The search allows one vacancy, within 5.3 Å of the guest, and at most one host atom on a wrong site, so it leaves out clusters of vacancies. This is diffusion through the perfect lattice, while in a real film grain boundaries are often much faster.", "definitions": "The migration barrier is the highest saddle of the lowest path found on which the guest can travel without end, over the defect's lowest form. The pair has to travel as a whole, so the vacancy must also get round the guest, or leave it and come back. A binding energy is positive where the two attract. The activation energies are the highest saddle over the lone guest on its site, with and without the cost of making the vacancy, and hold at low temperature while few guests are paired. But where a vacancy costs less than the binding energy, most guests on these sites are paired in equilibrium, so the one with equilibrium vacancies counts from the pair, and equals the migration barrier. Clusters aren't allowed for. A guest that prefers another sort of site has to pay that difference too. A removed host atom joins the host. A relaxation volume is by how much the defect would swell a free crystal, and directions are on the conventional cell's three axes.", "known_errors": "Against measurements, the main method's activation energies were 7% off on average (0.23 eV, and at worst 32% too low, for Pt in Pt) for self-diffusion in 9 metals, and 6% off on average (0.22 eV, and at worst 17% too high, for Al in Zr) for 14 solutes in Ni, W, Ti and Zr. Differences between guests in one host were off by 0.28 eV, which is 74% of their mean size, and 10 of the 11 over 0.3 eV had the right sign. That misses our mark for the differences. The barrier wasn't checked apart from the other terms. In tests, a final mesh 1.6 times as dense moved 9 barriers by 0.01 eV on average (0.4% of their size, and 0.03 eV at most), and 21 vacancies' formation energies by 0.03 eV on average (1.4% of their size, and 0.13 eV at most). Cells of twice the size moved 14 barriers by 0.09 eV on average (3.0% of their size, and 0.39 eV at most), and 12 vacancies' formation energies by 0.07 eV on average (2.3% of their size, and 0.29 eV at most). VASP in our DFT code's place moved 7 barriers by 0.01 eV on average (0.3% of their size, and 0.02 eV at most), and 4 vacancies' formation energies by 0.01 eV on average (0.3% of their size, and 0.02 eV at most). The search can miss a lower path or form. Of 53 routes that a test searched again, twice as hard and with other potentials, 4 ended with a saddle or a resting form over 0.1 eV lower, and 2 with one that much higher, by up to 23% of the barrier. Binding energies are less sure in proportion. The denser mesh moved 7 of them by 0.03 eV on average (9% of their size, and 0.06 eV at most), and the larger cells moved 10 by 0.04 eV (10%, and 0.14 eV at most).", "host": {"name": "Au", "structure": "face-centred cubic", "space_group": "Fm-3m (225)", "r²SCAN lattice constants, Å": [4.125, 4.125, 4.125], "r²SCAN bulk modulus, GPa": 154, "supercell": "108 sites, at least 12.37 Å from their images"}, "values": {"migration barrier, eV": {"r²SCAN": 0.65, "PBEsol": 0.95, "RPBE": 0.72, "optB86b-vdW": 0.84}, "vacancy's formation energy, eV": {"r²SCAN": 0.43, "PBEsol": 0.66, "RPBE": 0.29, "optB86b-vdW": 0.61}, "activation energy with equilibrium vacancies, eV": {"r²SCAN": 1.06, "PBEsol": 1.6, "RPBE": 0.98, "optB86b-vdW": 1.44}, "binding energy of the lowest pair, eV": {"r²SCAN": 0.02, "PBEsol": 0.01, "RPBE": 0.02, "optB86b-vdW": 0.02}, "activation energy at a fixed concentration of vacancies, eV": {"r²SCAN": 0.63, "PBEsol": 0.95, "RPBE": 0.7, "optB86b-vdW": 0.83}, "r²SCAN binding energy of a pair 5.05 Å apart, eV": -0.02, "the path's highest hop that moves the guest": {"in which": "the guest moves 2.89 Å", "its top over the lowest pair, eV": {"r²SCAN": 0.65, "PBEsol": 0.95, "RPBE": 0.72, "optB86b-vdW": 0.84}}, "directions": "That barrier is for travel in all three dimensions.", "agreement": "r²SCAN, PBEsol, RPBE and optB86b-vdW put the migration barrier from 0.65 to 0.95 eV, a spread of 46% of r²SCAN's value."}, "rates": {"about": "Each is log₁₀ of a rate in s⁻¹, as ν exp(−E/kT) with that functional's energy. ν is 2.4 THz, the frequency in a sine-shaped well of the limiting hop's r²SCAN height, length and mass. That leaves out the entropy and the number of equivalent hops, which can add two or more decades, and an error of 0.1 eV is 0.75 decades at 400 °C.", "one pair's passages over the highest saddle": {"100 °C": {"r²SCAN": 3.6, "PBEsol": -0.5, "RPBE": 2.7, "optB86b-vdW": 1.0}, "400 °C": {"r²SCAN": 7.5, "PBEsol": 5.2, "RPBE": 7.0, "optB86b-vdW": 6.1}, "800 °C": {"r²SCAN": 9.3, "PBEsol": 7.9, "RPBE": 9.0, "optB86b-vdW": 8.4}}, "one guest atom's, with equilibrium vacancies": {"100 °C": {"r²SCAN": -1.9, "PBEsol": -9.3, "RPBE": -0.9, "optB86b-vdW": -7.1}, "400 °C": {"r²SCAN": 4.5, "PBEsol": 0.4, "RPBE": 5.0, "optB86b-vdW": 1.6}, "800 °C": {"r²SCAN": 7.4, "PBEsol": 4.8, "RPBE": 7.8, "optB86b-vdW": 5.6}}}, "the lowest form, in r²SCAN": {"form": "The guest is on a site of Au, 0.03 Å from its centre. Empty site: Au (4.1 Å from the guest).", "guest's nearest atoms' distances, Å": {"Au": [2.82, 2.83, 2.85, 2.85, 2.85, 2.85, 2.85, 2.86, 2.88, 2.88, 2.88, 2.88]}, "guest's Bader charge, e": 0.91, "guest's Bader volume, Å³": 11.2, "guest's moment, μB": 3.27, "relaxation volume, Å³": -10.3, "atoms around the guest (x y z from it, Å)": "Au -2.00 0.01 2.00; Au 2.00 0.01 -2.00; Au 0.01 -2.04 1.99; Au -1.99 -2.04 -0.01; Au -0.01 -2.05 -1.99; Au 1.99 -2.05 0.00; Au 2.02 0.01 2.02; Au -2.02 0.01 -2.02; Au -0.01 2.06 -2.02; Au 0.01 2.06 2.02; Au 2.02 2.06 0.01; Au -2.02 2.06 -0.01"}, "the highest saddle, in r²SCAN": {"on a hop in which": "the guest moves 2.89 Å", "guest's nearest atoms' distances, Å": {"Au": [2.59, 2.59, 2.59, 2.59, 3.08, 3.08, 3.08, 3.08]}, "guest's Bader charge, e": 0.89, "guest's Bader volume, Å³": 13.8, "guest's moment, μB": 3.29, "relaxation volume, Å³": -6.9, "atoms around the guest (x y z from it, Å)": "Au 1.02 -1.02 -2.15; Au 1.02 -1.02 2.15; Au -1.03 1.03 -2.15; Au -1.03 1.03 2.15; Au 0.92 -2.94 0.00; Au 2.94 -0.92 0.00; Au -2.94 0.92 0.00; Au -0.92 2.94 0.00"}, "path": {"about": "Energies here are r²SCAN's with the quicker settings, over form A, which is the lowest with the final ones. These hops can be repeated without end, and each round advances the guest by 1.46 Å along [1 0 1] on average.", "forms": {"A": {"energy, eV": 0.0, "form": "The guest is on a site of Au, 0.03 Å from its centre. Empty site: Au (4.1 Å from the guest)."}, "B": {"energy, eV": 0.04, "form": "The guest is on a site of Au, 0.03 Å from its centre. Empty site: Au (5.0 Å from the guest)."}, "C": {"energy, eV": 0.1, "form": "The guest is on a site of Au, 0.01 Å from its centre. Empty site: Au (2.9 Å from the guest)."}}, "hops": [{"from": "A", "to": "B", "in which": "an atom of Au moves 2.77 Å", "top, eV": 0.44}, {"from": "B", "to": "C", "in which": "an atom of Au moves 2.81 Å", "top, eV": 0.53}, {"from": "C", "to": "C", "in which": "the guest moves 2.89 Å", "top, eV": 0.66}, {"from": "C", "to": "B", "in which": "an atom of Au moves 2.81 Å", "top, eV": 0.53}, {"from": "B", "to": "A", "in which": "an atom of Au moves 2.77 Å", "top, eV": 0.44}]}, "run_times": ["r²SCAN relaxation of the perfect supercell, in our DFT code (108 atoms): 112 s on 16 vCPUs (AMD EPYC).", "r²SCAN single points at the full cutoff, on the fine mesh with a search for lower electronic states, and on the coarse mesh, in our DFT code, 8 runs (107 to 108 atoms): 41 to 162 s each on one H100.", "single points in PBEsol, RPBE, optB86b-vdW, in our DFT code, 4 runs (107 to 108 atoms): 18 to 178 s each on one H100.", "relaxations of a reference crystal or molecule in each functional, in our DFT code, 4 runs (1 to 2 atoms): 9 to 22 s each on 8 vCPUs (AMD EPYC, Intel Xeon).", "a search for forms and paths with the learned potential PET-MAD-S 1.6, which only proposes structures (107 atoms): 522 s on 8 vCPUs (AMD EPYC).", "a stretch of the search for the lowest path, which is many r²SCAN relaxations and elastic bands, in our DFT code (107 atoms): 718 s on one H100.", "a search for single sites' forms with the learned potential PET-MAD-S 1.6, which only proposes structures, 2 runs (107 to 108 atoms): 82 to 205 s each on 4 vCPUs (AMD EPYC, Intel Xeon).", "r²SCAN relaxations of one site, in our DFT code, 2 runs (107 to 108 atoms): 84 to 1,273 s each on 8 vCPUs (AMD EPYC, AMD EPYC 9755)."]}